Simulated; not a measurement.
{"formula": "K2ZnMnF6", "space_group": "Fm-3m", "property": "effective masses", "method": {"name": "r²SCAN+U without spin–orbit coupling or phonons, as the bare bands' conductivity masses, averaged over each edge's carriers at 300 K", "program": "The DFT code and BoltzTraP2 26.3.1", "known_error": "We have no test on magnets, whose masses depend strongly on the functional and the U."}, "notes": ["The distance to the next band is the least at one k-point, among the states within 0.1 eV of the edge.", "The masses are averaged over magnetic domains.", "The moments are held in their order, which a real crystal may have lost at 300 K. Another order, even of nearly the same energy, can halve or double a heavy mass.", "These masses can depend strongly on the U, and with the same U two codes differed by a quarter in one of our tests. Real carriers in such a crystal may hop as small polarons, which are left out.", "The remaining notes are on the crystal's structure and ground state.", "In our tests on five chlorides and bromides, the gap in r²SCAN with a U was up to 1.5 eV too narrow. We have tested no fluoride, whose gap may be several eV too narrow.", "r²SCAN+U can choose the wrong magnetic order, or give one to a crystal that really has none."], "structure": {"cell": {"a": 8.237}, "sites": [["K", "8c", 0.25, 0.25, 0.25], ["Zn", "4a", 0, 0, 0], ["Mn", "4b", 0.5, 0.5, 0.5], ["F", "24e", 0.2454, 0, 0]], "relaxed_in": "r²SCAN+U (U = 1.7 eV on Mn)", "starting_structure": "a calculated one from the Alexandria database"}, "values": {"electron_mass_mₑ": 0.51, "electron_density_of_states_mass_mₑ": 0.51, "effective_density_of_conduction_states_at_300_K_per_cm3": 9e+18, "distance_to_the_next_conduction_band_of_its_spin_eV": 1.76, "hole_mass_mₑ": 1.6, "hole_density_of_states_mass_mₑ": 3.1, "effective_density_of_valence_states_at_300_K_per_cm3": 1.4e+20, "distance_to_the_next_valence_band_of_its_spin_eV": 0.32}, "ground_state": {"method": "r²SCAN+U", "program": "dft", "energy_above_hull_meV_per_atom": 1, "magnetic_order": "antiferromagnetic"}, "notes_on_the_results": {"notes": ["The magnetic cell is twice as large as the crystal's primitive cell. That folds the bands, so the next band can be the same one, brought from another wavevector."]}, "run_times": {"this_property": ["r²SCAN+U single point with band energies, 6 runs (20 atoms, 216 k-points, spin-polarised): from 6 s (bands at 1 k-point) to 2.4 min (bands at 320 k-points) on 16 vCPUs, summing to 3.9 min.", "BoltzTraP2, band interpolation and Boltzmann transport (20 atoms, 6 bands, 180 irreducible k-points): 5 s on 4 vCPUs (Intel Xeon).", "Together these used 62 vCPU-minutes."]}}